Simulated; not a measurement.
{"material": "P4₂/mnm TaO₂(100) on Pmmn Cu₃Al(001)", "family": "joints between two conductors", "design": {"substrate": "Cu3Al", "film": "TaO2", "fit": 1}, "method": "One abrupt interface between two stoichiometric slabs in vacuum, at 0 K, with the film strained to the substrate. Indices are on the axes of each space group's standard setting. Each crystal was relaxed beforehand in r²SCAN+rVV10 in VASP. The learned potential PET-MAD ranked its faces and endings, and with D3 chose the arrangement, and but for magnetic metals and some other magnets set the film's thinning and inner displacements and each slab's far face, which DFT holds as they are. r²SCAN+rVV10 in our DFT code (PAW, 480 eV, dipole correction) relaxed up to 6 Å on each side of the interface, and the same atoms of each slab alone, for up to three pairs of endings. The values are those of the pair with the highest work of separation less the cost of its two cuts, which is the potential's less what the bare slabs gain in DFT.", "check_against_measurements": {"summary": "The works were compared with published values for 30 pairs. The 6 pairs of solid elements, whose values rest on estimated surface energies, were 0.27 J/m² off (root mean square), but the 24 of a metal on a carbide, nitride or boride, mostly measured as liquid drops and then raised by 28% (the median by which the solid metals' calculated surface energies exceed their liquids' measured surface tensions), were 1.3 J/m² too high on average, and their differences hardly beat predicting none (1.15 against 1.26 J/m²). The work functions of 41 faces, nearly all of elements, were 0.31 eV off, and 0.11 eV too low on average. Works between other compounds, and the distance, are unchecked. About a fifth of the library was added after this comparison: most of its magnets, ordered alloys and semimetals, every crystal of over 24 atoms, and those with Pr, Nd or a noble gas.", "properties": {"work of separation": {"bar": "missed, with an error in a change of 1.18 J/m², against a bar of 0.45 and 1.44 for predicting no change", "least_change_taken_as_resolved": "1.45 J/m²"}, "contact potential": {"bar": "missed, with an error in a change of 0.41 eV, against a bar of 0.30 and 0.82 for predicting no change", "least_change_taken_as_resolved": "0.45 eV"}}}, "warnings": ["Nothing tests how far the two crystals would react in time, or whether this interface could be grown. Other faces, endings or oxygen contents can give very different values."], "substrate": {"formula": "Cu3Al", "space_group": "Pmmn", "lattice_lengths_A": [4.175, 5.096, 4.498], "face": "(001)", "cells_in_the_ending": 1, "outer_planes_before_relaxing": "CuAl, Cu₂ at 0.8 Å, Cu₂ at 2.2 Å", "on_the_relaxed_bare_face": "each element's outermost atom lies at a depth of 0.0 Å for Al and 0.1 Å for Cu", "bare_work_function_eV": 4.58}, "film": {"formula": "TaO2", "space_group": "P4_2/mnm", "lattice_lengths_A": [4.948, 4.948, 2.853], "face": "(100)", "cells_in_the_ending": 1, "outer_planes_before_relaxing": "O, Ta at 1.1 Å, O at 2.1 Å, O at 2.5 Å", "on_the_relaxed_bare_face": "each element's outermost atom lies at a depth of 0.0 Å for O and 1.3 Å for Ta", "note": "The lattice lengths are the unstrained crystal's, and the bare levels the strained film's.", "bare_work_function_eV": 5.17}, "fit": "3 cells of TaO₂(100) on 2 of Cu₃Al(001), with [010] along [010], in 42.6 Å² and 93 atoms; the film is strained by +3.0% and −2.5% in the plane and −0.9% along its normal", "values": {"work_of_separation_J_per_m2": 1.14, "shortest_distance_across_A": 1.77, "contact_potential_eV": 0.59}, "standard_errors": {}, "definitions": {"work_of_separation_J_per_m2": "The energy to part the interface into two relaxed slabs, with the film still strained.", "shortest_distance_across_A": "The shortest distance between an atom of the substrate and one of the film.", "contact_potential_eV": "The film's work function less the substrate's, on the bare faces that join."}, "search": ["the learned potential PET-MAD, with D3's dispersion, relaxed 32 placings of 2 pairs of endings, and has a work of separation of 1.30 J/m² for this one", "Cu₃Al ends, before relaxing and in one cell of its face, in CuAl, Cu₂ at 0.8 Å, Cu₂ at 2.2 Å", "TaO₂ ends, before relaxing and in one cell of its face, in O, Ta at 1.1 Å, O at 2.1 Å, O at 2.5 Å"], "other_endings": ["in the same DFT with Cu₃Al ending in Cu₂, CuAl at 0.8 Å, CuAl at 2.3 Å, which ranks 0.32 J/m² behind: contact potential +0.33 eV and work of separation 0.80 J/m², with a bare work function of 4.84 eV for Cu₃Al and O–Al nearest across (its joined cell's furthest atom, of O, moved 0.54 Å)"], "bonding": "shortest distance across 1.77 Å (O–Al, the film's atom first); contacts within 1.17 times their covalent radii and 0.7 Å of both atoms' shortest: O–Al 7.0 per nm² at 1.77–1.84 Å, O–Cu 2.3 per nm² at 2.32 Å, Ta–Cu 16.4 per nm² at 2.53–3.36 Å", "structure": {"cell_A": [[0.0, 5.096, 0.0], [-8.35, 0.0, 0.0], [0.0, 0.0, 38.4]], "symbols": "Al Cu Cu Cu Cu Cu Cu Al Al Cu Cu Cu Cu Cu Cu Al Al Cu Cu Cu Cu Cu Cu Al Al Cu Cu Cu Cu Cu Cu Al Al Cu Cu Cu Cu Cu Cu Al Al Cu Cu Cu Cu Cu Cu Al O Ta O O Ta O O Ta O O Ta O O Ta O O Ta O O Ta O O Ta O O Ta O O Ta O O Ta O O Ta O O Ta O O Ta O O Ta O", "substrate_atoms": 48, "positions_from_the_learned_potential_A": [[-2.09, 5.09, 6.78], [-2.09, 2.55, 6.83], [-4.17, 1.28, 7.43], [-4.17, 3.81, 7.43], [-2.09, 1.27, 8.97], [-2.09, 3.82, 8.97], [-4.18, 5.09, 9.66], [-4.18, 2.55, 9.68], [-2.09, 5.1, 11.17], [-2.09, 2.55, 11.16], [-4.18, 1.27, 11.9], [-4.18, 3.83, 11.9], [-2.09, 1.28, 13.35], [-2.09, 3.82, 13.35], [-4.18, 5.09, 14.08], [-4.18, 2.55, 14.07], [-2.07, 5.08, 15.57], [-2.09, 2.53, 15.58], [-4.18, 1.27, 16.25], [-4.18, 3.81, 16.28], [-2.12, 1.19, 17.8], [-2.09, 3.8, 17.77], [-4.18, 0.03, 18.39], [-4.18, 2.5, 18.5], [-6.26, 5.09, 6.78], [-6.26, 2.55, 6.83], [-8.35, 1.28, 7.43], [-8.35, 3.81, 7.43], [-6.26, 1.27, 8.97], [-6.26, 3.82, 8.97], [-0.0, 5.09, 9.66], [-0.0, 2.55, 9.68], [-6.26, 5.1, 11.17], [-6.26, 2.55, 11.16], [0.0, 1.27, 11.9], [0.0, 3.83, 11.9], [-6.26, 1.28, 13.35], [-6.26, 3.82, 13.35], [-0.0, 0.0, 14.09], [-0.0, 2.56, 14.09], [-6.28, 5.08, 15.57], [-6.27, 2.53, 15.58], [-8.35, 1.31, 16.28], [-0.0, 3.79, 16.37], [-6.24, 1.19, 17.81], [-6.27, 3.8, 17.77], [-8.35, 0.12, 18.35], [-0.0, 2.48, 18.78], [-1.39, 4.79, 31.62], [-0.0, 4.43, 30.32], [-1.39, 3.15, 29.56], [-0.01, 0.76, 29.06], [-1.4, 1.89, 27.95], [-0.01, 3.06, 26.96], [-1.4, 0.47, 26.6], [-0.01, 4.45, 25.51], [-1.39, 3.3, 24.56], [-0.01, 0.83, 24.07], [-1.5, 1.92, 23.08], [-0.01, 3.02, 22.23], [-1.48, 0.55, 21.62], [-0.01, 4.48, 20.78], [-1.32, 3.09, 19.92], [-4.18, 4.79, 31.62], [-2.78, 4.43, 30.32], [-4.18, 3.15, 29.56], [-2.79, 0.76, 29.06], [-4.18, 1.89, 27.95], [-2.79, 3.06, 26.96], [-4.18, 0.47, 26.6], [-2.79, 4.45, 25.51], [-4.18, 3.3, 24.52], [-2.81, 0.79, 24.13], [-4.18, 1.9, 22.98], [-2.74, 3.16, 22.17], [-4.19, 0.44, 21.61], [-2.75, 4.43, 20.53], [-4.18, 2.97, 20.22], [-6.96, 4.79, 31.62], [-5.57, 4.43, 30.32], [-6.96, 3.15, 29.56], [-5.58, 0.76, 29.06], [-6.97, 1.89, 27.95], [-5.58, 3.06, 26.96], [-6.97, 0.47, 26.6], [-5.57, 4.45, 25.51], [-6.97, 3.3, 24.56], [-5.56, 0.79, 24.13], [-6.87, 1.92, 23.08], [-5.63, 3.16, 22.17], [-6.9, 0.55, 21.63], [-5.62, 4.43, 20.53], [-7.05, 3.09, 19.93]], "relaxed_positions_A": [[-2.09, 5.09, 6.78], [-2.09, 2.55, 6.83], [-4.17, 1.28, 7.43], [-4.17, 3.81, 7.43], [-2.09, 1.27, 8.97], [-2.09, 3.82, 8.97], [-4.18, 5.09, 9.66], [-4.18, 2.55, 9.68], [-2.09, 5.1, 11.17], [-2.09, 2.55, 11.16], [-4.18, 1.27, 11.9], [-4.18, 3.83, 11.9], [-2.09, 1.28, 13.35], [-2.09, 3.82, 13.35], [-4.18, 5.09, 14.08], [-4.18, 2.56, 14.11], [-2.07, 5.07, 15.57], [-2.09, 2.52, 15.62], [-4.18, 1.27, 16.27], [-4.18, 3.83, 16.33], [-2.12, 1.16, 17.82], [-2.1, 3.79, 17.8], [-4.18, 0.02, 18.46], [-4.18, 2.48, 18.53], [-6.26, 5.09, 6.78], [-6.26, 2.55, 6.83], [-8.35, 1.28, 7.43], [-8.35, 3.81, 7.43], [-6.26, 1.27, 8.97], [-6.26, 3.82, 8.97], [-0.0, 5.09, 9.66], [-0.0, 2.55, 9.68], [-6.26, 5.1, 11.17], [-6.26, 2.55, 11.16], [0.0, 1.27, 11.9], [0.0, 3.83, 11.9], [-6.26, 1.28, 13.35], [-6.26, 3.82, 13.35], [-0.0, 0.0, 14.08], [-0.0, 2.56, 14.11], [-6.28, 5.07, 15.57], [-6.26, 2.52, 15.62], [-8.35, 1.31, 16.29], [-0.0, 3.8, 16.38], [-6.24, 1.17, 17.82], [-6.26, 3.79, 17.8], [-8.35, 0.1, 18.36], [-0.0, 2.44, 18.8], [-1.39, 4.83, 31.68], [0.0, 4.47, 30.37], [-1.39, 3.2, 29.62], [-0.01, 0.8, 29.12], [-1.4, 1.93, 28.01], [-0.01, 3.1, 27.02], [-1.4, 0.51, 26.66], [-0.0, 4.5, 25.57], [-1.39, 3.39, 24.58], [-0.01, 0.9, 24.16], [-1.48, 1.96, 23.14], [-0.01, 3.02, 22.21], [-1.44, 0.58, 21.71], [-0.01, 4.51, 20.79], [-1.34, 3.11, 19.87], [-4.18, 4.83, 31.68], [-2.78, 4.47, 30.37], [-4.18, 3.2, 29.62], [-2.79, 0.8, 29.12], [-4.18, 1.93, 28.01], [-2.79, 3.1, 27.02], [-4.18, 0.51, 26.66], [-2.79, 4.5, 25.57], [-4.18, 3.4, 24.55], [-2.8, 0.87, 24.2], [-4.18, 1.89, 23.02], [-2.75, 3.15, 22.2], [-4.18, 0.44, 21.67], [-2.7, 4.45, 20.59], [-4.18, 3.02, 20.21], [-6.96, 4.83, 31.68], [-5.57, 4.47, 30.37], [-6.96, 3.2, 29.62], [-5.57, 0.8, 29.12], [-6.96, 1.93, 28.01], [-5.57, 3.1, 27.02], [-6.96, 0.51, 26.66], [-5.57, 4.5, 25.57], [-6.97, 3.39, 24.57], [-5.56, 0.87, 24.2], [-6.88, 1.96, 23.14], [-5.61, 3.15, 22.2], [-6.92, 0.58, 21.71], [-5.66, 4.45, 20.59], [-7.02, 3.11, 19.88]], "largest_force_eV_per_A": 0.055}, "run_times": ["structure search with the learned potential PET-MAD and D3 (93 atoms): 154 s on 16 vCPUs (Intel Xeon).", "r²SCAN+rVV10 relaxation of a slab in our DFT code, 5 runs (45 to 93 atoms): 74 to 234 s each on 16 vCPUs (AMD EPYC).", "r²SCAN+rVV10 single point of a slab in our DFT code, 5 runs (45 to 93 atoms): 47 to 181 s each on 16 vCPUs (AMD EPYC, Intel Xeon)."]}